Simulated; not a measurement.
{"formula": "Pt8Ge", "space_group": "I4/mmm", "property": "Bader charges", "method": {"name": "r²SCAN, with Bader's analysis of the density", "program": "our DFT code", "known_error": "In our tests on over 100 crystals, our DFT code's and VASP's mean charges of an element differed by 0.01 e in the median, and by about 0.3 e at most, in perchlorates, where our DFT code's match a calculation with all the electrons."}, "notes": ["A Bader charge is not an oxidation state: in a salt it's usually smaller, and in an alloy it also counts how the atoms share the space.", "Our own script averages the atoms' charges, and gives any maximum of the density on a bond between two like atoms of a non-metal or metalloid to those atoms.", "Electrons between the atoms, as in an electride, count as an atom's unless the density has a maximum there.", "The values leave out spin–orbit coupling."], "values": {"mean_charges_e": {"Pt": -0.11, "Ge": 0.86}, "mean_basin_volumes_Å3": {"Pt": 15.7, "Ge": 11.5}}, "structure": {"cell": {"a": 8.323, "c": 3.95}, "sites": [["Pt", "8h", 0.3364, 0.3364, 0], ["Pt", "8i", 0.3301, 0, 0], ["Ge", "2a", 0, 0, 0]], "relaxed_in": "r²SCAN", "starting_structure": "a calculated one from the Alexandria database"}, "ground_state": {"method": "r²SCAN", "program": "our DFT code", "energy_above_hull_meV_per_atom": 52, "magnetic_order": "none"}, "run_times": {"this_property": ["Our DFT code, r²SCAN single point with Bader charges (9 atoms, 648 k-points): 27 s on 4 vCPUs (AMD EPYC)."]}}